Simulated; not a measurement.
{"material": "Au(111) on In₂O₃(110) (bixbyite structure)", "family": "metal films on oxides and halides", "design": {"metal": "Au(111)", "substrate": "In2O3(110)"}, "interface": "Au(111) on In₂O₃(110) (bixbyite structure)", "metal_structure": "fcc", "model": "A clean film on a clean face, at 0 K. It is strained to a common cell with at least six of its atoms to a layer, and never to a smaller one or a multiple of that, even where the two lattices match, so it usually meets the face at many different sites. The work of adhesion is the work to part them, or twice the metal's surface energy if that is less. The contact angle follows from it by the Young–Dupré equation.", "method": "r²SCAN+rVV10 with PAW at 450 eV, in the DFT code. The learned potential PET-MAD searched for the face's reconstruction and the film's placing, and DFT relaxed the lowest that it found, with the ceramic's lower half held and the film's outer layers rigid. There is no dipole correction. Each material's crystal and surface energy, and an insulator's band edges, were calculated once beforehand, and aren't among this design's timed runs.", "check_against_measurements": {"summary": "The work of adhesion was compared with published wetting, mostly read at second hand (Harding 1970, Ogino 1973, Li 1992, Gladkikh 2015, and others). Nearly all is of liquid drops, whose works were divided by 0.78, the median ratio of the liquids' measured tensions to the calculated surface energies. On 46 pairs, changes were 0.73 J/m² off, against 0.84 for predicting none, but changes of substrate alone were no better than predicting none, and Fe, Co and Ni on silica came out about 1 J/m² too low. So the least change is supported only for a change of metal. A single contact angle, fitted to all pairs, does better, at 0.60. Pairs that reacted in the laboratory were left out, though some are allowed here, such as Ti on MgO. The angle was not scored, and the height and the barrier are unchecked. Three pairs that were found later, on Y₂O₃ and BaTiO₃, were missed by 0.4 to 0.6 J/m², and leave those figures nearly as they are. Only 16 of the listed crystals were compared, so the rest are unchecked, as are films of Sb, Bi and compounds.", "properties": {"work of adhesion": {"bar": "missed, with an error in a change of 0.73 J/m² where at most 0.45 was allowed, and 73% of signs right where 80% were needed", "least_change_taken_as_resolved": "0.8 J/m²"}}, "failed": {"a work of adhesion's change between two substrates": "an error in a change of 0.68 J/m², against a bar of 0.45 and 0.60 for predicting no change"}}, "warnings": ["A barrier below about 1 eV may be no barrier at all, since r²SCAN's Fermi level stops near its own conduction edge, which lies up to 0.8 eV below HSE06's."], "work_of_adhesion_J_per_m2": 1.14, "work_to_part_J_per_m2": 1.14, "work_to_part_before_sides_relax_J_per_m2": 1.29, "work_to_part_by_PET_MAD_J_per_m2": 0.62, "given_back_as_sides_relax_J_per_m2": {"film": 0.02, "ceramic": 0.13}, "contact_angle_degrees": 94, "metal_surface_energy_J_per_m2": 1.22, "ceramic_surface_energy_mean_of_both_faces_J_per_m2": 1.53, "first_layer_above_highest_ceramic_atom_angstrom": 2.31, "first_layer_to_nearest_ceramic_atom": {"Au–O": {"least_angstrom": 2.3, "mean_angstrom": 2.87, "film_atoms": 20, "film_atoms_near_the_least": 7, "near_means_within_angstrom": 0.35}, "Au–In": {"least_angstrom": 2.75, "mean_angstrom": 3.05, "film_atoms": 20, "film_atoms_near_the_least": 12, "near_means_within_angstrom": 0.35}}, "in_the_top_angstrom_of_a_cell_of_the_bare_face": "6 O and 4 In", "area_angstrom2": 145.1, "film_principal_strains": [0.0085, -0.0119], "angle_as_laid_between_film_shortest_in_plane_bond_and_face_shortest_repeat_degrees": 25.2, "k_mesh": [3, 2, 1], "electron_barrier_with_HSE06_edges_eV": 0.61, "ceramic_HSE06_gap_on_its_mesh_eV": 2.65, "barrier_range_over_the_middle_atoms_eV": 0.24, "barrier_definition": "The bulk's HSE06 conduction edge, lined up on the electrostatic potential at the slab's middle atoms, less the slab's r²SCAN+rVV10 Fermi level. The range is the span of those atoms' line-ups. That span is between single sites of a thin, relaxed slab, and isn't the mean's error. In 173 test designs the innermost atoms alone moved the mean by at most about 0.25 eV.", "bulk_HSE06_and_r2SCAN_edges_seconds_on_16_CPUs": 905, "structure_relaxed_by_PET_MAD": {"cell_angstrom": [[5.848, 8.27, 0.0], [-11.695, 8.27, 0.0], [0.0, 0.0, 33.59]], "elements": ["O", "O", "O", "O", "In", "In", "O", "O", "In", "In", "In", "In", "O", "O", "In", "In", "O", "O", "O", "O", "In", "In", "O", "O", "O", "O", "O", "O", "In", "In", "In", "In", "O", "O", "O", "O", "O", "O", "In", "In", "O", "O", "O", "O", "In", "In", "O", "O", "In", "In", "In", "In", "O", "O", "In", "In", "O", "O", "O", "O", "In", "In", "O", "O", "O", "O", "O", "O", "In", "In", "In", "In", "O", "O", "O", "O", "O", "O", "In", "In", "O", "O", "O", "O", "In", "In", "O", "O", "In", "In", "In", "In", "O", "O", "In", "In", "O", "O", "O", "O", "In", "In", "O", "O", "O", "O", "O", "O", "In", "In", "In", "In", "O", "O", "O", "O", "O", "O", "In", "In", "O", "O", "O", "O", "In", "In", "O", "O", "In", "In", "In", "In", "O", "O", "In", "In", "O", "O", "O", "O", "In", "In", "O", "O", "O", "O", "O", "O", "In", "In", "In", "In", "O", "O", "O", "O", "O", "O", "In", "In", "Au", "Au", "Au", "Au", "Au", "Au", "Au", "Au", "Au", "Au", "Au", "Au", "Au", "Au", "Au", "Au", "Au", "Au", "Au", "Au", "Au", "Au", "Au", "Au", "Au", "Au", "Au", "Au", "Au", "Au", "Au", "Au", "Au", "Au", "Au", "Au", "Au", "Au", "Au", "Au", "Au", "Au", "Au", "Au", "Au", "Au", "Au", "Au", "Au", "Au", "Au", "Au", "Au", "Au", "Au", "Au", "Au", "Au", "Au", "Au", "Au", "Au", "Au", "Au", "Au", "Au", "Au", "Au", "Au", "Au", "Au", "Au", "Au", "Au", "Au", "Au", "Au", "Au", "Au", "Au"], "positions_angstrom": [[-5.221, 8.37, 5.5], [3.55, 8.37, 5.5], [-7.953, 10.324, 5.558], [0.818, 10.324, 5.558], [-10.026, 10.097, 5.794], [-1.255, 10.097, 5.794], [-5.594, 14.026, 5.714], [-2.67, 5.756, 5.714], [-7.319, 8.248, 5.914], [1.453, 8.248, 5.914], [-1.456, 4.133, 5.922], [-4.379, 12.403, 5.922], [-0.337, 2.392, 5.707], [-3.261, 10.662, 5.707], [4.131, 6.4, 6.093], [-4.64, 6.4, 6.093], [2.006, 6.178, 6.046], [-6.766, 6.178, 6.046], [-0.716, 8.102, 6.023], [-9.488, 8.102, 6.023], [-4.563, 9.436, 7.237], [-1.639, 1.166, 7.237], [-0.419, 5.175, 7.426], [-3.342, 13.445, 7.426], [1.941, 2.932, 7.524], [-0.983, 11.202, 7.524], [-5.404, 11.446, 7.482], [-2.48, 3.176, 7.482], [-7.52, 11.087, 7.577], [1.252, 11.087, 7.577], [-1.666, 6.943, 7.495], [-4.59, 15.213, 7.495], [-7.813, 13.185, 7.729], [-4.889, 4.915, 7.729], [-6.687, 9.05, 7.808], [2.084, 9.05, 7.808], [5.048, 7.526, 7.733], [-3.724, 7.526, 7.733], [1.675, 5.075, 7.827], [-7.096, 5.075, 7.827], [-9.633, 8.266, 9.02], [-0.861, 8.266, 9.02], [-3.616, 10.112, 9.082], [-0.692, 1.842, 9.082], [-1.258, 3.982, 9.168], [-4.182, 12.252, 9.168], [2.256, 6.555, 9.336], [-6.516, 6.555, 9.336], [1.457, 2.078, 9.428], [-1.467, 10.348, 9.428], [-7.294, 14.472, 9.388], [-4.37, 6.202, 9.388], [-5.154, 14.119, 9.417], [-2.23, 5.849, 9.417], [-7.517, 8.417, 9.639], [1.255, 8.417, 9.639], [-8.092, 10.565, 9.661], [0.68, 10.565, 9.661], [0.834, 4.162, 9.713], [-2.09, 12.432, 9.713], [-1.653, 7.364, 10.9], [-4.577, 15.634, 10.9], [-7.909, 13.163, 11.02], [-4.986, 4.893, 11.02], [-4.985, 11.644, 11.035], [-2.061, 3.374, 11.035], [4.91, 7.481, 11.066], [-3.862, 7.481, 11.066], [-4.188, 9.584, 11.177], [-1.264, 1.314, 11.177], [1.66, 5.449, 11.177], [-7.112, 5.449, 11.177], [-6.275, 9.175, 11.279], [2.497, 9.175, 11.279], [-10.742, 9.514, 11.336], [-1.97, 9.514, 11.336], [0.427, 7.261, 11.34], [-8.344, 7.261, 11.34], [-7.112, 11.231, 11.419], [-4.188, 2.961, 11.419], [0.696, 4.238, 12.65], [-2.222, 12.509, 12.67], [-1.968, 6.236, 12.702], [-4.885, 14.499, 12.707], [-7.106, 14.336, 12.725], [-4.187, 6.071, 12.73], [-8.33, 10.178, 12.929], [0.433, 10.187, 12.934], [-1.46, 4.129, 12.984], [-4.377, 12.396, 12.996], [-7.296, 8.268, 12.974], [1.468, 8.275, 12.972], [2.499, 6.365, 13.026], [-6.274, 6.356, 13.033], [1.274, 2.195, 13.226], [-1.654, 10.465, 13.241], [-3.866, 10.293, 13.253], [-0.946, 2.025, 13.238], [-6.531, 12.292, 13.309], [-3.613, 4.025, 13.314], [1.265, 5.303, 14.493], [-1.651, 13.568, 14.522], [-6.249, 9.284, 14.634], [2.503, 9.287, 14.634], [4.901, 7.038, 14.615], [-3.879, 7.05, 14.62], [0.432, 7.378, 14.671], [-8.328, 7.36, 14.674], [-1.654, 6.965, 14.728], [-4.57, 15.213, 14.745], [-7.504, 11.1, 14.77], [1.264, 11.1, 14.78], [-10.732, 9.056, 14.895], [-1.962, 9.078, 14.934], [-0.847, 4.882, 14.932], [-3.774, 13.141, 14.97], [2.074, 3.375, 14.945], [-0.847, 11.64, 14.983], [-4.164, 9.181, 15.042], [-1.253, 0.894, 15.001], [-6.693, 12.435, 16.266], [-3.746, 4.132, 16.282], [2.286, 6.016, 16.213], [-6.455, 6.003, 16.248], [1.672, 8.14, 16.331], [-7.081, 8.143, 16.321], [-0.69, 2.395, 16.516], [-3.603, 10.686, 16.588], [4.41, 6.228, 16.576], [-4.338, 6.223, 16.591], [-10.221, 10.326, 16.601], [-1.446, 10.346, 16.663], [-8.072, 9.99, 16.621], [0.699, 9.988, 16.668], [-4.584, 12.548, 16.895], [-1.642, 4.264, 16.832], [-2.219, 6.434, 16.777], [-5.149, 14.698, 16.818], [3.775, 8.261, 16.936], [-4.976, 8.272, 16.982], [-7.56, 11.547, 18.065], [-4.589, 3.258, 18.107], [-10.883, 9.022, 18.219], [-2.081, 9.003, 18.262], [0.959, 7.477, 18.258], [-7.836, 7.496, 18.196], [2.041, 3.37, 18.18], [-0.862, 11.675, 18.264], [1.652, 5.424, 18.18], [-7.069, 5.48, 18.247], [-4.165, 9.584, 18.386], [-1.23, 1.292, 18.319], [-0.439, 5.089, 18.384], [-3.356, 13.391, 18.479], [3.82, 5.452, 18.564], [-4.85, 5.416, 18.581], [-5.541, 11.272, 18.55], [-2.533, 2.97, 18.567], [-1.125, 7.151, 18.41], [-9.902, 7.191, 18.441], [6.974, 15.721, 20.826], [3.938, 11.591, 20.833], [1.345, 10.303, 20.85], [4.588, 17.321, 20.854], [4.235, 14.472, 20.947], [1.6, 13.301, 20.816], [-1.005, 11.877, 20.855], [2.232, 18.899, 20.938], [1.89, 16.116, 20.818], [-0.764, 14.848, 20.955], [-3.358, 13.49, 20.872], [-0.091, 20.548, 20.856], [-0.446, 17.672, 20.896], [-3.042, 16.503, 20.946], [-5.618, 15.246, 20.865], [9.338, 14.037, 20.8], [-2.757, 19.352, 20.883], [6.331, 9.903, 20.85], [3.742, 8.657, 20.812], [6.592, 12.789, 20.918], [8.599, 15.515, 23.222], [5.603, 11.398, 23.255], [3.013, 10.141, 23.3], [6.256, 17.173, 23.281], [5.95, 14.304, 23.307], [3.28, 13.038, 23.252], [0.687, 11.818, 23.262], [3.918, 18.825, 23.317], [3.599, 15.954, 23.33], [0.977, 14.699, 23.313], [-1.67, 13.432, 23.278], [1.554, 20.477, 23.307], [1.252, 17.585, 23.351], [-1.382, 16.356, 23.36], [-4.001, 15.087, 23.31], [-0.785, 22.124, 23.253], [-1.092, 19.254, 23.303], [-3.742, 18.028, 23.327], [5.356, 8.487, 23.318], [8.277, 12.654, 23.26], [4.395, 7.118, 25.722], [7.318, 11.253, 25.722], [4.687, 10.012, 25.722], [2.056, 8.772, 25.722], [7.611, 14.147, 25.722], [4.979, 12.907, 25.722], [2.348, 11.666, 25.722], [-0.284, 10.426, 25.722], [5.272, 15.801, 25.722], [2.64, 14.561, 25.722], [0.009, 13.32, 25.722], [-2.623, 12.08, 25.722], [2.933, 17.455, 25.722], [0.301, 16.215, 25.722], [-2.33, 14.974, 25.722], [-4.962, 13.734, 25.722], [0.594, 19.109, 25.722], [-2.038, 17.868, 25.722], [-4.669, 16.628, 25.722], [-1.746, 20.763, 25.722], [6.929, 15.663, 28.09], [4.005, 11.528, 28.09], [1.373, 10.288, 28.09], [4.59, 17.317, 28.09], [4.297, 14.423, 28.09], [1.666, 13.182, 28.09], [-0.966, 11.942, 28.09], [2.25, 18.971, 28.09], [1.958, 16.077, 28.09], [-0.673, 14.836, 28.09], [-3.305, 13.596, 28.09], [-0.089, 20.625, 28.09], [-0.381, 17.731, 28.09], [-3.012, 16.49, 28.09], [-5.644, 15.25, 28.09], [9.268, 14.009, 28.09], [-2.72, 19.385, 28.09], [6.344, 9.874, 28.09], [3.712, 8.634, 28.09], [6.636, 12.769, 28.09]]}, "structure_relaxed_by_DFT": {"cell_angstrom": [[5.848, 8.27, 0.0], [-11.695, 8.27, 0.0], [0.0, 0.0, 33.59]], "elements": ["O", "O", "O", "O", "In", "In", "O", "O", "In", "In", "In", "In", "O", "O", "In", "In", "O", "O", "O", "O", "In", "In", "O", "O", "O", "O", "O", "O", "In", "In", "In", "In", "O", "O", "O", "O", "O", "O", "In", "In", "O", "O", "O", "O", "In", "In", "O", "O", "In", "In", "In", "In", "O", "O", "In", "In", "O", "O", "O", "O", "In", "In", "O", "O", "O", "O", "O", "O", "In", "In", "In", "In", "O", "O", "O", "O", "O", "O", "In", "In", "O", "O", "O", "O", "In", "In", "O", "O", "In", "In", "In", "In", "O", "O", "In", "In", "O", "O", "O", "O", "In", "In", "O", "O", "O", "O", "O", "O", "In", "In", "In", "In", "O", "O", "O", "O", "O", "O", "In", "In", "O", "O", "O", "O", "In", "In", "O", "O", "In", "In", "In", "In", "O", "O", "In", "In", "O", "O", "O", "O", "In", "In", "O", "O", "O", "O", "O", "O", "In", "In", "In", "In", "O", "O", "O", "O", "O", "O", "In", "In", "Au", "Au", "Au", "Au", "Au", "Au", "Au", "Au", "Au", "Au", "Au", "Au", "Au", "Au", "Au", "Au", "Au", "Au", "Au", "Au", "Au", "Au", "Au", "Au", "Au", "Au", "Au", "Au", "Au", "Au", "Au", "Au", "Au", "Au", "Au", "Au", "Au", "Au", "Au", "Au", "Au", "Au", "Au", "Au", "Au", "Au", "Au", "Au", "Au", "Au", "Au", "Au", "Au", "Au", "Au", "Au", "Au", "Au", "Au", "Au", "Au", "Au", "Au", "Au", "Au", "Au", "Au", "Au", "Au", "Au", "Au", "Au", "Au", "Au", "Au", "Au", "Au", "Au", "Au", "Au"], "positions_angstrom": [[-5.221, 8.37, 5.5], [3.55, 8.37, 5.5], [-7.953, 10.324, 5.558], [0.818, 10.324, 5.558], [-10.026, 10.097, 5.794], [-1.255, 10.097, 5.794], [-5.594, 14.026, 5.714], [-2.67, 5.756, 5.714], [-7.319, 8.248, 5.914], [1.453, 8.248, 5.914], [-1.456, 4.133, 5.922], [-4.379, 12.403, 5.922], [-0.337, 2.392, 5.707], [-3.261, 10.662, 5.707], [4.131, 6.4, 6.093], [-4.64, 6.4, 6.093], [2.006, 6.178, 6.046], [-6.766, 6.178, 6.046], [-0.716, 8.102, 6.023], [-9.488, 8.102, 6.023], [-4.563, 9.436, 7.237], [-1.639, 1.166, 7.237], [-0.419, 5.175, 7.426], [-3.342, 13.445, 7.426], [1.941, 2.932, 7.524], [-0.983, 11.202, 7.524], [-5.404, 11.446, 7.482], [-2.48, 3.176, 7.482], [-7.52, 11.087, 7.577], [1.252, 11.087, 7.577], [-1.666, 6.943, 7.495], [-4.59, 15.213, 7.495], [-7.813, 13.185, 7.729], [-4.889, 4.915, 7.729], [-6.687, 9.05, 7.808], [2.084, 9.05, 7.808], [5.048, 7.526, 7.733], [-3.724, 7.526, 7.733], [1.675, 5.075, 7.827], [-7.096, 5.075, 7.827], [-9.633, 8.266, 9.02], [-0.861, 8.266, 9.02], [-3.616, 10.112, 9.082], [-0.692, 1.842, 9.082], [-1.258, 3.982, 9.168], [-4.182, 12.252, 9.168], [2.256, 6.555, 9.336], [-6.516, 6.555, 9.336], [1.457, 2.078, 9.428], [-1.467, 10.348, 9.428], [-7.294, 14.472, 9.388], [-4.37, 6.202, 9.388], [-5.154, 14.119, 9.417], [-2.23, 5.849, 9.417], [-7.517, 8.417, 9.639], [1.255, 8.417, 9.639], [-8.092, 10.565, 9.661], [0.68, 10.565, 9.661], [0.834, 4.162, 9.713], [-2.09, 12.432, 9.713], [-1.653, 7.364, 10.9], [-4.577, 15.634, 10.9], [-7.909, 13.163, 11.02], [-4.986, 4.893, 11.02], [-4.985, 11.644, 11.035], [-2.061, 3.374, 11.035], [4.91, 7.481, 11.066], [-3.862, 7.481, 11.066], [-4.188, 9.584, 11.177], [-1.264, 1.314, 11.177], [1.66, 5.449, 11.177], [-7.112, 5.449, 11.177], [-6.275, 9.175, 11.279], [2.497, 9.175, 11.279], [-10.742, 9.514, 11.336], [-1.97, 9.514, 11.336], [0.427, 7.261, 11.34], [-8.344, 7.261, 11.34], [-7.112, 11.231, 11.419], [-4.188, 2.961, 11.419], [0.692, 4.239, 12.644], [-2.227, 12.51, 12.661], [-1.97, 6.234, 12.695], [-4.888, 14.498, 12.7], [-7.106, 14.335, 12.732], [-4.186, 6.068, 12.734], [-8.335, 10.178, 12.921], [0.429, 10.184, 12.925], [-1.462, 4.127, 12.993], [-4.381, 12.395, 13.003], [-7.297, 8.269, 12.98], [1.469, 8.274, 12.979], [2.5, 6.362, 13.018], [-6.273, 6.354, 13.023], [1.272, 2.194, 13.235], [-1.656, 10.463, 13.25], [-3.867, 10.291, 13.249], [-0.946, 2.022, 13.236], [-6.535, 12.287, 13.302], [-3.616, 4.018, 13.304], [1.26, 5.3, 14.498], [-1.657, 13.566, 14.521], [-6.25, 9.282, 14.622], [2.506, 9.284, 14.623], [4.902, 7.035, 14.611], [-3.876, 7.044, 14.612], [0.428, 7.37, 14.662], [-8.333, 7.354, 14.662], [-1.656, 6.958, 14.74], [-4.572, 15.212, 14.755], [-7.508, 11.099, 14.774], [1.259, 11.097, 14.781], [-10.73, 9.052, 14.891], [-1.964, 9.07, 14.926], [-0.856, 4.878, 14.934], [-3.782, 13.138, 14.965], [2.066, 3.372, 14.937], [-0.857, 11.637, 14.969], [-4.165, 9.179, 15.046], [-1.249, 0.896, 15.011], [-6.696, 12.433, 16.253], [-3.754, 4.133, 16.257], [2.286, 6.015, 16.206], [-6.465, 6.002, 16.236], [1.673, 8.142, 16.328], [-7.085, 8.143, 16.318], [-0.687, 2.391, 16.514], [-3.605, 10.677, 16.582], [4.414, 6.228, 16.583], [-4.343, 6.218, 16.586], [-10.222, 10.323, 16.615], [-1.45, 10.34, 16.668], [-8.072, 9.992, 16.61], [0.695, 9.99, 16.65], [-4.584, 12.54, 16.904], [-1.65, 4.255, 16.852], [-2.22, 6.43, 16.786], [-5.146, 14.698, 16.821], [3.777, 8.265, 16.924], [-4.977, 8.272, 16.956], [-7.553, 11.549, 18.067], [-4.59, 3.263, 18.098], [-10.89, 9.011, 18.205], [-2.089, 8.995, 18.244], [0.951, 7.482, 18.228], [-7.84, 7.501, 18.179], [2.048, 3.373, 18.176], [-0.859, 11.674, 18.251], [1.663, 5.432, 18.18], [-7.06, 5.487, 18.246], [-4.175, 9.562, 18.39], [-1.242, 1.285, 18.33], [-0.421, 5.086, 18.372], [-3.335, 13.385, 18.448], [3.824, 5.454, 18.538], [-4.859, 5.421, 18.545], [-5.535, 11.269, 18.522], [-2.544, 2.976, 18.52], [-1.124, 7.148, 18.422], [-9.9, 7.186, 18.456], [6.959, 15.678, 20.821], [3.931, 11.581, 20.822], [1.34, 10.267, 20.831], [4.589, 17.274, 20.832], [4.211, 14.452, 20.949], [1.571, 13.244, 20.81], [-1.022, 11.844, 20.816], [2.222, 18.862, 20.939], [1.865, 16.079, 20.783], [-0.793, 14.802, 20.931], [-3.382, 13.464, 20.856], [-0.122, 20.514, 20.831], [-0.464, 17.637, 20.842], [-3.072, 16.478, 20.933], [-5.641, 15.227, 20.849], [9.31, 13.998, 20.795], [-2.772, 19.325, 20.844], [6.299, 9.891, 20.821], [3.727, 8.635, 20.809], [6.586, 12.776, 20.889], [8.592, 15.503, 23.179], [5.6, 11.382, 23.204], [3.005, 10.12, 23.234], [6.239, 17.166, 23.228], [5.938, 14.294, 23.253], [3.274, 13.016, 23.216], [0.683, 11.81, 23.193], [3.915, 18.819, 23.244], [3.578, 15.956, 23.263], [0.969, 14.698, 23.239], [-1.677, 13.416, 23.23], [1.542, 20.459, 23.243], [1.23, 17.57, 23.273], [-1.394, 16.353, 23.279], [-4.008, 15.072, 23.25], [-0.788, 22.106, 23.196], [-1.101, 19.238, 23.226], [-3.756, 18.024, 23.254], [5.35, 8.472, 23.254], [8.27, 12.646, 23.202], [4.4, 7.136, 25.574], [7.324, 11.271, 25.574], [4.692, 10.031, 25.574], [2.061, 8.79, 25.574], [7.616, 14.166, 25.574], [4.985, 12.925, 25.574], [2.353, 11.685, 25.574], [-0.278, 10.444, 25.574], [5.277, 15.82, 25.574], [2.646, 14.579, 25.574], [0.014, 13.339, 25.574], [-2.617, 12.098, 25.574], [2.938, 17.474, 25.574], [0.307, 16.233, 25.574], [-2.325, 14.993, 25.574], [-4.956, 13.752, 25.574], [0.599, 19.128, 25.574], [-2.032, 17.887, 25.574], [-4.664, 16.647, 25.574], [-1.74, 20.782, 25.574], [6.934, 15.682, 27.942], [4.01, 11.547, 27.942], [1.379, 10.306, 27.942], [4.595, 17.336, 27.942], [4.303, 14.441, 27.942], [1.671, 13.201, 27.942], [-0.96, 11.96, 27.942], [2.256, 18.99, 27.942], [1.964, 16.095, 27.942], [-0.668, 14.855, 27.942], [-3.299, 13.614, 27.942], [-0.083, 20.644, 27.942], [-0.376, 17.749, 27.942], [-3.007, 16.509, 27.942], [-5.638, 15.268, 27.942], [9.273, 14.028, 27.942], [-2.715, 19.403, 27.942], [6.349, 9.893, 27.942], [3.718, 8.652, 27.942], [6.642, 12.787, 27.942]]}, "run_times": ["search of a film's placings with PET-MAD (240 atoms): 225 s on 16 vCPUs (AMD EPYC).", "r²SCAN+rVV10 relaxation of a slab (240 atoms): 382 s on 60 vCPUs (AMD EPYC).", "r²SCAN+rVV10 relaxation of a slab, 4 runs (80 to 160 atoms): 94 to 626 s each on 16 vCPUs (AMD EPYC, Intel Xeon).", "r²SCAN+rVV10 levels of a slab (240 atoms): 208 s on 60 vCPUs (AMD EPYC)."]}